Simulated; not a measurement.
{"formula": "Y4AuS3", "space_group": "Cmmm", "property": "relaxed structure and formation energy", "method": {"name": "r²SCAN", "program": "our DFT code", "known_error": "On compounds other than oxides and halides in our tests, it missed measured formation enthalpies by 0.06 eV per atom and volumes by 1.6% on average. Its competing phases and elements may have used any of our builds. Put on one zero, their energies agreed within 0.13 meV per atom in nine of ten, but about one magnetic run in fifty ended in another state."}, "notes": ["A learned potential took the relaxation's first steps, and DFT finished it. No distortion of lower symmetry was looked for, except any that an order of spins or orbitals brings, so the crystal may be unstable against one.", "The values with spin–orbit coupling rest on a further run, with no atom moved. All the others leave it out. In our tests on six compounds, our DFT code and VASP differed by 0.01 eV per atom on average in the coupling's effect on the formation energy.", "The hull is built from a list of measured and predicted phases of these elements, in the same method. Most of those were relaxed by a learned potential and then loosely by DFT, which in a few left the potential's cell as it was.", "In our tests the cohesive energies of 22 transition metals missed by 0.4 eV per atom on average, and a compound carries its elements' errors in proportion.", "The states at the Fermi level are averaged over about 0.1 eV.", "A label such as Y1 counts that element's sites, in the structure's order.", "The formation energy is relative to hcp Y (ferromagnetic in r²SCAN, unlike the real metal; the moments lower that metal by about 40 meV per Y atom), fcc Au and orthorhombic S₈.", "Our list of phases has no other structure of this formula, so none was compared."], "structure": {"cell": {"a": 8.095, "b": 11.329, "c": 3.916}, "sites": [["Y", "4g", 0.2455, 0, 0], ["Y", "4j", 0, 0.2473, 0.5], ["Au", "2c", 0.5, 0, 0.5], ["S", "2d", 0, 0, 0.5], ["S", "4e", 0.25, 0.25, 0]], "relaxed_in": "r²SCAN", "before_relaxation": {"source": "a calculated one from the Alexandria database", "space_group": "Cmmm", "cell": {"a": 8.12, "b": 11.345, "c": 3.922}, "sites": [["Y", "4g", 0.2411, 0, 0], ["Y", "4j", 0, 0.2451, 0.5], ["Au", "2c", 0.5, 0, 0.5], ["S", "2d", 0, 0, 0.5], ["S", "4e", 0.25, 0.25, 0]]}}, "values": {"formation_energy_eV_per_atom": -1.902, "energy_above_hull_meV_per_atom": 35, "cohesive_energy_eV_per_atom": 5.5, "band_gap_eV": 0.0, "states_at_fermi_level_per_eV_per_atom": 0.58, "unenhanced_sommerfeld_coefficient_mJ_per_K2_per_mol_of_atoms": 1.36, "density_g_per_cm3": 6.0, "volume_Å3_per_atom": 22.44, "magnetic_order": "none", "formation_energy_with_spin_orbit_eV_per_atom": -1.92, "band_gap_with_spin_orbit_eV": 0.0, "states_at_fermi_level_with_spin_orbit_per_eV_per_atom": 0.54, "dimensions_of_bonding": 3, "is_polar": false, "nearest_neighbours_Å": {"Y–S": 2.79, "Y–Au": 2.84}, "neighbours": {"Y1": "4 S (2 at 2.79 and 2 at 2.83 Å) and 2 Au at 2.84 Å [YS₄, with angles of 89, 91 and 179°]", "Y2": "5 S (1 at 2.80 and 4 at 2.82 Å) and 1 Au at 2.86 Å", "Au": "6 Y (4 at 2.84 and 2 at 2.86 Å) [octahedron]", "S1": "6 Y (4 at 2.79 and 2 at 2.80 Å)", "S2": "6 Y (4 at 2.82 and 2 at 2.83 Å)"}, "shortest_distances_of_other_pairs_Å": {"Y–Y": 3.92, "Au–Au": 3.92}, "lowest_mixture_of_other_formulas": [{"formula": "YS", "space_group": "Fm-3m", "share_of_atoms": 0.75, "formation_energy_eV_per_atom": -2.264, "structure_is_from": "the Materials Project"}, {"formula": "YAu", "space_group": "Cmcm", "share_of_atoms": 0.25, "formation_energy_eV_per_atom": -0.957, "structure_is_from": "the Materials Project"}], "energy_above_that_mixture_meV_per_atom": 35}, "notes_on_the_results": {"notes": ["Through its 4 S, Y1 shares edges with 5 Y, and corners with 10 Y (Y–S–Y 89 to 180°). Through its 5 S, Y2 shares edges with 8 Y, and corners with 9 Y (Y–S–Y 91 to 180°). That count leaves out Au.", "No lower state came from starting with parallel or opposed spins."]}, "run_times": {"relaxation_and_ground_state": ["The learned potential PET-MAD, first guess at the structure, which DFT may not use (8 atoms): 15 s on 4 vCPUs (AMD EPYC).", "Our DFT code, r²SCAN single point, 9 runs (8 atoms): from 6 s (250 k-points, light settings) to 18 s (54 k-points, spin-polarised) on 4 vCPUs (AMD EPYC), summing to 1.9 min.", "Our DFT code, r²SCAN single point, 4 runs (spin-polarised, light settings): from 10 s (8 atoms, 225 k-points) to 15 s (16 atoms, 112 k-points) on 16 vCPUs (AMD EPYC), summing to 52 s.", "Our DFT code, r²SCAN relaxation (8 atoms, 240 k-points, 5 steps): 9 s on 16 vCPUs (AMD EPYC).", "Our DFT code, r²SCAN single point with band energies (8 atoms, 250 k-points, bands at 221 k-points): 7 s on 16 vCPUs (AMD EPYC).", "Our DFT code, r²SCAN single point with density of states (8 atoms, 128 k-points, 1,024-point k-mesh for the density of states): 8 s on 16 vCPUs (AMD EPYC).", "Our DFT code, r²SCAN+SOC single point with density of states (8 atoms, 128 k-points, 1,024-point k-mesh for the density of states): 20 s on 16 vCPUs (AMD EPYC).", "Together these used 34 vCPU-minutes."]}}